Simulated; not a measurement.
{"formula": "Ag3AuSe2", "space_group": "I4_132", "property": "point defect", "of": {"defect": "As on Se's site"}, "method": {"name": "HSE06 supercell at one k-point, with the atoms held where r²SCAN left them after a search in PBEsol, and corrected for its size", "program": "VASP 6.6.1, with our DFT code for the band gap and the permittivities, and pydefect 0.10.1 for the correction"}, "notes": ["Charges from +3 to −1 were calculated, in a supercell of 48 atoms whose images lie 10.0 Å apart. There, at one mean-value k-point, away from Γ, VASP relaxed 15 defect structures with PBEsol, and then, with r²SCAN, the best at each charge that the defect held. A relaxation stops, often at its first step in the second functional, once it is predicted to gain under 4 meV more in the first or 8 meV in the second, and that gain is counted. One that runs out of steps may have up to 50 meV left. The size correction (after Kumagai and Oba) uses a static permittivity of 21, from our DFT code's perturbation theory with r²SCAN. That functional gives this crystal a direct gap of only 0.43 eV, so the permittivity is a rough one, from a coarse k-mesh that avoids the points of high symmetry.", "Each charge's spin was chosen at a k-point that splits degenerate levels, and in PBEsol unless another came close there, so a higher one may be the true one. Only the nearest neighbours are listed, so longer bonds may be left out.", "The remaining notes are on the crystal's structure and ground state.", "r²SCAN puts Cu's and Ag's filled d levels too high, so such a compound's gap is typically 0.6 to 1.1 eV too narrow, and can close."], "caution": "Some of these results are doubtful; see the notes after them.", "structure": {"cell": {"a": 10.036}, "sites": [["Ag", "24f", 0.3708, 0, 0.25], ["Au", "8a", 0.125, 0.125, 0.125], ["Se", "16e", 0.2675, 0.2675, 0.2675]], "relaxed_in": "r²SCAN", "starting_structure": "a measured one from the Crystallography Open Database"}, "values": {"host_band_gap_eV": 0.89, "stable_charges": [0, -1], "transition_levels": [{"charges": "0/-1", "above_valence_band_eV": null, "below_conduction_band_eV": null}]}, "ground_state": {"method": "r²SCAN", "program": "our DFT code", "energy_above_hull_meV_per_atom": 0, "magnetic_order": "none"}, "notes_on_the_results": {"notes": ["VASP then ran HSE06 on three of the defect's structures and on the perfect cell, with the atoms held. Those are the states that were stable in r²SCAN or might become so, and the hybrid hasn't tested any other charge. The valence-band top is the perfect cell's highest level, moved by r²SCAN's step from its k-point to the true top, and the gap of 0.9 eV is HSE06's by our DFT code. These values leave out spin–orbit coupling, which widens the ground state's gap by 0.02 eV.", "A carrier is widely spread in the hybrid. In so small a cell its exchange with itself and the size correction then make its level too deep, so that isn't settled. In our tests such acceptors came out 0.15 to 0.35 eV deeper than measured.", "A charge of +1 isn't counted, since its last carriers are probably the band's own, which only so small a cell holds near the defect.", "As the Fermi level rises through the gap, the defect's charge seems to go from +1 to 0, then −1. (+1/0) isn't settled, and came out 0.17 eV above the valence-band top and 0.72 eV below the conduction-band bottom. (0/−1) isn't settled, and came out 0.36 eV above the valence-band top and 0.53 eV below the conduction-band bottom.", "Counting from the valence-band top, the study from r²SCAN's energies, in the same gap, has (0/−1) at 0.16 eV.", "At a charge of −1, it has 1 Au at 2.48 Å and 6 Ag at 2.66 to 2.76 Å, where Se had 1 Au at 2.48 Å and 6 Ag at 2.76 to 2.88 Å. At a charge of 0, with one unpaired electron and 35% of the atoms' spin on one As and two Se, it has 1 Au at 2.46 Å and 6 Ag at 2.66 to 2.78 Å, where Se had 1 Au at 2.48 Å and 6 Ag at 2.76 to 2.88 Å. At a charge of +1, with two unpaired electrons, it has 1 Au at 2.46 Å and 6 Ag at 2.71 to 2.78 Å, where Se had 1 Au at 2.48 Å and 6 Ag at 2.76 to 2.88 Å.", "At a charge of +1 and 0 a carrier has a wide orbital, which in so small a cell gains up to 0.13 eV too much by exchange with itself, so it may be bound that much less.", "The remaining notes are on the crystal's structure and ground state.", "The ground state's band edges weren't searched for again with spin–orbit coupling, so its gap with that may be too wide."], "on_the_method": {"known_error": "Only two deep acceptors' levels were checked, which were 0.06 and 0.13 eV deeper than measured."}}, "run_times": {"this_property": ["Our DFT code, HSE06 single point, 2 runs (24 atoms, 3×3×3 k-mesh): 1.7 min each on 16 vCPUs (AMD EPYC).", "Our DFT code, r²SCAN single point with band energies (24 atoms, 32 k-points, bands at 4 k-points): 22 s on 4 vCPUs (AMD EPYC).", "Our DFT code, r²SCAN DFPT permittivity and Born charges with their ground state (24 atoms, 3×3×3 k-mesh): 12 min on 16 vCPUs (AMD EPYC).", "Our DFT code, r²SCAN DFPT Γ-point phonons with their ground state (24 atoms, 3×3×3 k-mesh): 35 min on 16 vCPUs (AMD EPYC).", "pydefect, finite-size charge corrections, 17 runs: 2 to 3 s each on 4 vCPUs (AMD EPYC), summing to 36 s.", "Its runs, timed or not, include those on the perfect crystal, and the semilocal search for the defect's structures."]}}